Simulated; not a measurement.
{"material": "amorphous Co₇₆B₁₃Zr₁₁", "nominal_atomic_percent": {"B": 13.0, "Co": 76.0, "Zr": 11.0}, "how_its_cells_were_made": "The learned potential PET-OMat-S 1.0 cooled 4 melts of about 100 atoms (starting temperature 2800 to 3400 K) at 77 to 94 K/ps, with its pressure corrected to DFT's, to 45% of their starting temperature, and then to 300 K in a few ps. VASP, in r²SCAN at one k-point, with collinear spin from a ferromagnetic start, then relaxed each glass's atoms and volume at 0 K. So fast a quench leaves more disorder than a real glass has, and the composition may really crystallise or unmix.", "cell": "Number 4 of 4. One cell's values scatter about the glass's.", "atoms_in_the_cell": {"B": 13, "Co": 77, "Zr": 11}, "structure": {"method": "A learned potential's quench, relaxed in r²SCAN by VASP.", "cubic_cell_side_angstrom": 10.44, "positions_angstrom": {"B": [[5.13, 2.89, 5.74], [5.47, 5.02, 8.16], [0.55, 2.51, 3.96], [7.37, 6.68, 0.78], [1.71, 5.09, 9.7], [5.49, 1.74, 9.03], [0.72, 2.56, 7.81], [2.79, 7.17, 6.38], [7.22, 0.83, 6.41], [8.67, 3.17, 9.3], [1.59, 8.16, 8.43], [3.51, 0.3, 5.73], [5.81, 8.05, 3.58]], "Co": [[8.14, 0.78, 2.05], [9.79, 1.52, 0.55], [8.29, 7.84, 9.58], [8.39, 5.17, 10.24], [4.62, 6.69, 7.68], [4.55, 7.34, 5.38], [1.65, 1.58, 9.64], [3.88, 4.99, 9.5], [3.97, 2.62, 10.15], [7.36, 4.37, 8.18], [9.52, 3.6, 7.4], [2.62, 3.11, 3.58], [4.63, 4.46, 1.42], [7.06, 6.7, 7.77], [7.45, 1.92, 8.23], [7.28, 3.1, 6.09], [1.96, 6.82, 4.56], [8.29, 10.38, 9.77], [2.29, 6.25, 8.14], [3.66, 1.13, 8.36], [6.57, 2.68, 2.3], [1.02, 6.99, 2.34], [10.14, 8.98, 8.53], [9.6, 4.07, 4.9], [3.17, 2.2, 6.33], [4.26, 1.55, 4.31], [0.91, 7.8, 6.61], [5.42, 5.97, 3.65], [5.93, 5.03, 6.08], [6.59, 1.32, 0.31], [5.92, 8.23, 9.34], [5.05, 9.61, 4.75], [8.41, 10.07, 7.45], [6.17, 10.36, 8.64], [10.14, 0.66, 3.23], [1.18, 3.12, 5.88], [6.47, 8.77, 6.87], [9.39, 8.87, 2.8], [0.75, 5.42, 6.18], [2.8, 6.12, 0.97], [3.7, 7.56, 9.85], [1.77, 0.89, 4.59], [0.98, 4.78, 3.67], [0.23, 3.2, 2.05], [7.43, 7.05, 2.85], [6.84, 4.97, 1.73], [5.14, 3.72, 3.82], [5.32, 0.97, 6.53], [2.59, 8.59, 1.31], [2.32, 3.76, 0.9], [2.61, 9.03, 5.2], [2.38, 3.56, 8.33], [1.28, 9.14, 3.29], [2.12, 9.66, 9.59], [0.19, 3.51, 9.71], [4.34, 2.13, 1.97], [1.18, 7.31, 10.19], [3.22, 5.42, 3.1], [9.3, 7.09, 1.17], [5.75, 0.35, 2.7], [0.36, 5.26, 0.82], [6.25, 3.53, 10.09], [5.03, 3.2, 7.74], [9.11, 5.04, 2.45], [3.52, 10.15, 2.98], [8.39, 5.4, 6.29], [3.69, 7.83, 3.21], [7.41, 4.71, 4.1], [8.43, 3.24, 0.98], [6.92, 7.05, 5.25], [6.08, 5.97, 9.86], [8.87, 7.97, 6.69], [10.38, 9.44, 5.2], [9.81, 1.35, 8.69], [6.69, 1.64, 4.47], [8.72, 2.64, 3.37], [5.13, 7.0, 1.38]], "Zr": [[7.7, 9.57, 4.54], [4.34, 10.29, 0.24], [10.04, 6.1, 8.43], [3.93, 9.11, 7.57], [3.37, 4.78, 5.9], [7.06, 9.03, 1.29], [9.48, 1.51, 5.83], [1.86, 1.2, 1.83], [9.63, 6.84, 4.39], [1.38, 0.18, 7.21], [10.42, 9.45, 0.66]]}}, "density": {"method": "The volume that VASP's r²SCAN gave after the learned potential's quench.", "known_error": "Against 31 measured amorphous metals it was 3% high on average, and its root-mean-square error in a change was 9%.", "g_per_cm3": 8.29}}